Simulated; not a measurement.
{"formula": "Y4PtAsS2", "space_group": "P2/m", "property": "optical response and colour of a metal", "method": {"name": "r²SCAN", "program": "dft", "known_error": "In our tests on 21 metals, its reflectance near 633 nm missed the measured one by 4 percentage points in the median, but by 19 to 28 in copper, TiN and AuAl₂, and in an earlier test by 38 in VN."}, "notes": ["The spectrum is that of independent particles, without local fields or spin–orbit coupling. The free electrons' damping isn't calculated, but taken as 0.1 eV. The transitions between bands are smeared by 0.1 eV, and their lifetimes, which would smooth peaks and dips, are left out.", "A reflectance is a flat surface's at normal incidence, and the colour is that of its mirror reflection in daylight. They and ε are means over polarisations. The film is free-standing and has that mean ε, and the sunlight is AM1.5G. The sphere is far smaller than the wavelength, and a value for a range is a mean over photon energy. The dip is the lowest clear local minimum from 390 to 750 nm, and its place is only rough.", "The lowest plasmon is taken as the first energy at which ε₁ rises through zero with an ε₂ under 2, or under 5 if that zero is sharp. The strongest peak of energy loss can lie far higher. Over 8 eV ε₁ often grazes zero, so the plasmon can be many eV wide, and another zero could have counted. Its energy hasn't been tested against measurement."], "values": {"unscreened_plasma_energy_of_free_electrons_eV": 2.63, "least_unscreened_plasma_energy_over_polarisations_eV": 2.2, "polarisation_of_plasmon_and_onset": "in the direction in which the crystal conducts best", "lowest_plasmon_eV": 12.95, "interband_onset_eV": null, "reflectance_percent": {"450 nm": 29, "550 nm": 30, "633 nm": 22, "650 nm": 21}, "permittivity_at_633_nm": {"ε1": 4.8, "ε2": 4.1}, "dip_in_reflectance": {"wavelength_nm": 650, "reflectance_percent": 21}, "interband_ε2": {"0.5 eV": 48, "0.75 eV": 27, "1 eV": 14, "1.25 eV": 7.1, "1.5 eV": 6.3, "2 eV": 4.1, "3 eV": 7.7, "5 eV": 8.0}, "colour_CIELAB": {"L*": 61, "a*": -10, "b*": -2, "C*": 10}, "sunlight_absorbed_by_an_opaque_piece_percent": 59, "daylight_through_a_10_nm_film_percent": 51, "width_of_hyperbolic_range_eV": 0.0, "absorption_of_a_small_sphere_in_water_um2_per_um3": {"400 to 700 nm": 14, "700 to 1350 nm": 15}, "mean_interband_ε2_from_800_to_2500_nm": 18}, "structure": {"cell": {"a": 6.935, "b": 3.984, "c": 7.059, "beta": 109.17}, "sites": [["Y", "2m", 0.2473, 0, 0.7484], ["Y", "2n", 0.2433, 0.5, 0.2479], ["Pt", "1a", 0, 0, 0], ["As", "1e", 0.5, 0.5, 0], ["S", "1f", 0, 0.5, 0.5], ["S", "1g", 0.5, 0, 0.5]], "relaxed_in": "r²SCAN", "starting_structure": "a calculated one from the Alexandria database"}, "ground_state": {"method": "r²SCAN", "program": "dft", "energy_above_hull_meV_per_atom": 71, "magnetic_order": "none"}, "notes_on_the_results": {"notes": ["The free electrons' plasma energy is 2.63 eV (2.9 along b, 2.7 at 39° from a and 2.2 at 19° from c). The plasmon is given for light polarised in the direction in which the crystal conducts best. That polarisation's ε₁ first rises through zero at 1.81 eV, but with an ε₂ of 5.0 that is too damped to count as a plasmon. The lowest zero that is sharp, or has little loss, is the plasmon at 12.95 eV.", "Up to 8 eV, the mean ε₂ of the transitions between bands has local peaks of 8.8 at 2.4 eV and 8.8 at 5.2 eV. For light polarised in the direction in which the crystal conducts best, the ε₂ of the transitions between bands is already over 1 at 0.3 eV, the lowest energy that is looked at, so no onset is given. A clear window, in which it stays under 1 just above the plasmon, is looked for only where the plasmon lies under 5 eV.", "At 633 nm, depending on the polarisation, the reflectance runs from 18 to 27%, a contrast of 8 points by the unrounded values.", "Between 0.5 and 5 eV, a small sphere of it in water absorbs with its most prominent peak at 1.43 eV, where its cross-section for each volume is 22 μm² per μm³ and ε is −3.1 + 4.3i for the polarisation that absorbs most. By 5 eV that cross-section has risen further, to 38. The sphere's plasmon needs ε₁ near −3.5 and a small ε₂.", "From 5.94 eV to 7.31 eV, ε₁ is negative for one polarisation and positive for another, and that is the widest of several such stretches. But to count as hyperbolic it has to be larger in size than ε₂ in both, and no such range is 0.05 eV wide. Within that stretch it comes nearest at 6.79 eV, where ε is −0.71 + 6.3i perpendicular to the bc plane and 0.68 + 5.9i along c."]}, "run_times": {"this_property": ["r²SCAN single point with independent-particle optics (8 atoms, 336 k-points, 168-point k-mesh for the optics, 123 bands, k·p interpolation between the k-points): 95 s on 4 vCPUs (Intel Xeon)."]}}